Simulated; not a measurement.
{"formula": "Sr3Fe2MoO9", "space_group": "C2/m", "property": "phonon spectrum", "method": {"name": "harmonic phonons by finite displacements in r²SCAN+U", "program": "Our DFT code for the forces and phonopy 4.13 for the interpolation, with our own scripts for the force constants and sums", "known_error": "In our tests of r²SCAN, 11 of 136 crystals with a measured structure had an imaginary mode, and in 7 crystals whose lowest mode was at 20i to 73i cm⁻¹, VASP's lay within 9 cm⁻¹ of it."}, "notes": ["The LO–TO splitting is from Born charges and ε∞ found by perturbation theory in our DFT code with PBEsol+U, on the crystal as relaxed in PBEsol+U, with a U of 3.5 eV on Fe and 4.38 eV on Mo, so the longitudinal modes and the highest frequency are less sure than the rest.", "The zone's boundary is listed only where a wave doubles the cell.", "A negative frequency is an imaginary one.", "Wavevectors q are in the reciprocal axes of the conventional cell.", "The remaining notes are on the crystal's structure and ground state.", "In our tests on oxides, the gap in r²SCAN with a U missed measured ones by 0.5 eV on average, and was about as often too wide as too narrow.", "r²SCAN+U can choose the wrong magnetic order, or give one to a crystal that really has none."], "caution": "Some of these results are doubtful; see the notes after them.", "values": {"has_imaginary_modes": true, "most_imaginary_frequency_cm-1": -37, "most_imaginary_at": "q = (2/3, 0, 1/3)", "highest_frequency_cm-1": 824, "optical_frequencies_at_gamma_cm-1": [24, 31, 85, 91, 94, 98, 100, 101, 102, 103, 104, 113, 117, 118, 131, 134, 135, 138, 143, 145, 152, 155, 158, 163, 176, 178, 186, 191, 195, 196, 197, 200, 208, 211, 217, 217, 221, 222, 230, 241, 244, 251, 262, 265, 267, 273, 292, 300, 304, 312, 315, 316, 322, 332, 346, 352, 363, 368, 368, 378, 387, 405, 434, 435, 440, 450, 461, 462, 462, 489, 513, 534, 538, 543, 550, 568, 571, 584, 584, 584, 593, 593, 705, 745, 751, 803, 824], "frequencies_at_zone_boundary_cm-1": {"q = (0, 0, 1/2)": [-16, 79, 83, 89, 90, 92, 98, 101, 104, 105, 108, 113, 114, 114, 116, 125, 126, 126, 136, 136, 137, 143, 153, 156, 160, 162, 171, 171, 181, 182, 194, 198, 209, 211, 215, 217, 220, 227, 228, 239, 240, 252, 254, 267, 268, 274, 274, 282, 286, 291, 296, 304, 305, 308, 327, 330, 340, 347, 352, 370, 394, 397, 400, 402, 403, 411, 445, 448, 450, 459, 461, 468, 477, 534, 541, 553, 553, 559, 571, 575, 581, 582, 582, 585, 689, 723, 744, 749, 808, 810], "q = (1, 0, 1/2)": [28, 67, 80, 89, 92, 93, 99, 103, 104, 106, 110, 111, 111, 113, 117, 128, 129, 131, 131, 134, 138, 139, 151, 158, 162, 163, 167, 174, 183, 187, 195, 201, 204, 204, 216, 217, 226, 228, 230, 236, 242, 250, 253, 256, 273, 273, 284, 288, 290, 292, 293, 295, 297, 308, 323, 327, 337, 344, 358, 378, 393, 398, 400, 402, 405, 414, 442, 447, 452, 453, 465, 465, 476, 541, 541, 549, 552, 565, 568, 571, 580, 580, 583, 589, 689, 728, 743, 744, 807, 811], "q = (1, 0, 0)": [61, 63, 63, 69, 90, 92, 94, 97, 98, 98, 102, 103, 111, 114, 117, 119, 122, 124, 127, 133, 134, 139, 140, 142, 148, 149, 149, 153, 155, 163, 174, 194, 196, 197, 200, 204, 221, 228, 236, 238, 242, 251, 254, 263, 269, 274, 277, 278, 283, 286, 287, 292, 296, 304, 312, 318, 331, 333, 342, 371, 390, 394, 409, 416, 426, 435, 438, 445, 449, 451, 461, 465, 491, 513, 536, 538, 542, 545, 569, 580, 580, 588, 588, 591, 691, 732, 735, 767, 808, 822], "q = (1/2, 1/2, 0)": [69, 73, 74, 75, 83, 91, 98, 104, 105, 106, 110, 111, 113, 116, 117, 118, 123, 127, 140, 143, 144, 147, 148, 149, 155, 156, 165, 165, 168, 172, 178, 183, 188, 197, 201, 203, 204, 229, 234, 238, 243, 245, 252, 255, 260, 261, 271, 276, 278, 284, 289, 292, 297, 306, 321, 329, 332, 338, 357, 367, 381, 396, 402, 420, 421, 427, 443, 446, 454, 454, 460, 460, 505, 507, 514, 535, 545, 548, 554, 572, 581, 581, 593, 598, 714, 728, 767, 768, 814, 816], "q = (1/2, 1/2, 1/2)": [79, 91, 92, 94, 95, 99, 99, 102, 102, 106, 106, 110, 110, 114, 115, 115, 122, 123, 149, 152, 153, 158, 159, 160, 167, 169, 171, 174, 183, 187, 191, 200, 203, 209, 214, 224, 226, 229, 230, 233, 241, 257, 259, 261, 265, 270, 270, 275, 275, 286, 292, 309, 322, 326, 334, 335, 344, 355, 363, 370, 377, 378, 392, 400, 400, 405, 445, 449, 456, 457, 459, 461, 503, 503, 529, 539, 548, 563, 565, 568, 579, 582, 590, 598, 702, 737, 755, 769, 804, 809]}, "dispersion_cm-1": {"(ζ, 0, 0)": {"ζ = 0": [0, 0, 0, 24, 31, 85, 91, 96, 98, 100, 101, 102, 104, 106, 113, 117, 118, 131, 135, 138, 143, 145, 152, 155, 156, 158, 163, 176, 179, 186, 191, 195, 196, 197, 200, 211, 217, 217, 217, 222, 229, 233, 242, 251, 262, 265, 267, 268, 292, 300, 304, 308, 312, 316, 317, 332, 346, 352, 361, 368, 368, 378, 384, 405, 425, 434, 435, 440, 450, 462, 462, 463, 489, 513, 534, 538, 543, 550, 570, 571, 584, 584, 586, 593, 705, 714, 745, 757, 803, 824], "ζ = 1/2*": [33, 36, 58, 61, 66, 82, 84, 97, 98, 100, 101, 102, 107, 109, 113, 119, 122, 131, 132, 136, 141, 141, 143, 150, 151, 160, 164, 165, 169, 171, 176, 183, 191, 195, 203, 209, 223, 225, 225, 235, 236, 245, 254, 256, 264, 266, 270, 271, 286, 288, 293, 303, 305, 314, 316, 325, 332, 346, 346, 370, 384, 388, 396, 410, 430, 433, 437, 439, 451, 456, 462, 464, 490, 514, 534, 537, 544, 548, 567, 577, 583, 586, 586, 593, 698, 722, 740, 763, 806, 823], "ζ = 1": [61, 63, 63, 69, 90, 92, 94, 97, 98, 98, 102, 103, 111, 114, 117, 119, 122, 124, 127, 133, 134, 139, 140, 142, 148, 149, 149, 153, 155, 163, 174, 194, 196, 197, 200, 204, 221, 228, 236, 238, 242, 251, 254, 263, 269, 274, 277, 278, 283, 286, 287, 292, 296, 304, 312, 318, 331, 333, 342, 371, 390, 394, 409, 416, 426, 435, 438, 445, 449, 451, 461, 465, 491, 513, 536, 538, 542, 545, 569, 580, 580, 588, 588, 591, 691, 732, 735, 767, 808, 822]}, "(0, ζ, 0)": {"ζ = 0": [0, 0, 0, 24, 31, 85, 91, 94, 98, 100, 101, 102, 103, 104, 113, 117, 118, 131, 133, 135, 138, 143, 145, 152, 155, 163, 176, 178, 183, 186, 192, 195, 196, 197, 204, 208, 217, 217, 221, 222, 230, 241, 244, 251, 261, 265, 267, 273, 273, 300, 303, 312, 315, 316, 322, 332, 346, 352, 363, 363, 368, 378, 387, 404, 434, 435, 438, 440, 450, 461, 462, 463, 489, 513, 534, 542, 543, 550, 568, 571, 584, 584, 584, 593, 705, 724, 745, 751, 803, 824], "ζ = 1/2*": [65, 68, 78, 80, 86, 87, 98, 103, 105, 106, 111, 114, 114, 116, 117, 118, 120, 127, 136, 140, 143, 145, 149, 151, 152, 161, 162, 164, 169, 172, 181, 187, 191, 200, 206, 210, 211, 213, 224, 228, 243, 245, 252, 255, 259, 262, 265, 275, 278, 286, 295, 299, 303, 309, 321, 328, 331, 334, 358, 359, 384, 399, 400, 419, 422, 427, 440, 450, 452, 454, 459, 461, 505, 507, 514, 536, 540, 544, 567, 574, 577, 583, 589, 598, 711, 729, 764, 771, 813, 816], "ζ = 1": [61, 63, 63, 69, 90, 92, 94, 97, 98, 98, 102, 103, 111, 114, 117, 119, 122, 124, 127, 133, 134, 139, 140, 142, 148, 149, 149, 153, 155, 163, 174, 194, 196, 197, 200, 204, 221, 228, 236, 238, 242, 251, 254, 263, 269, 274, 277, 278, 283, 286, 287, 292, 296, 304, 312, 318, 331, 333, 342, 371, 390, 394, 409, 416, 426, 435, 438, 445, 449, 451, 461, 465, 491, 513, 536, 538, 542, 545, 569, 580, 580, 588, 588, 591, 691, 732, 735, 767, 808, 822]}, "(0, 0, ζ)": {"ζ = 0": [0, 0, 0, 24, 31, 85, 91, 95, 98, 100, 101, 102, 103, 104, 113, 117, 118, 133, 135, 138, 143, 145, 151, 152, 155, 158, 163, 176, 184, 191, 195, 196, 197, 200, 205, 211, 214, 217, 217, 222, 230, 239, 244, 246, 261, 262, 265, 267, 292, 300, 304, 312, 312, 316, 322, 332, 344, 348, 352, 368, 368, 378, 387, 405, 425, 434, 435, 440, 450, 462, 462, 462, 489, 513, 534, 538, 543, 550, 571, 571, 584, 584, 590, 593, 705, 720, 745, 752, 804, 824], "ζ = 1/4*": [43, 55, 66, 83, 91, 93, 96, 99, 101, 103, 103, 105, 108, 109, 113, 120, 128, 129, 133, 134, 137, 139, 145, 148, 154, 163, 167, 169, 177, 177, 183, 189, 200, 205, 208, 213, 229, 231, 236, 236, 244, 246, 257, 261, 264, 269, 277, 280, 285, 289, 291, 296, 304, 318, 321, 329, 344, 347, 352, 360, 382, 383, 390, 404, 426, 427, 435, 444, 449, 460, 462, 465, 483, 526, 540, 542, 545, 561, 565, 577, 579, 582, 588, 588, 698, 734, 737, 747, 803, 821], "ζ = 1/2": [-16, 79, 83, 89, 90, 92, 98, 101, 104, 105, 108, 113, 114, 114, 116, 125, 126, 126, 136, 136, 137, 143, 153, 156, 160, 162, 171, 171, 181, 182, 194, 198, 209, 211, 215, 217, 220, 227, 228, 239, 240, 252, 254, 267, 268, 274, 274, 282, 286, 291, 296, 304, 305, 308, 327, 330, 340, 347, 352, 370, 394, 397, 400, 402, 403, 411, 445, 448, 450, 459, 461, 468, 477, 534, 541, 553, 553, 559, 571, 575, 581, 582, 582, 585, 689, 723, 744, 749, 808, 810]}}, "density_of_states": {"bin_width_cm-1": 50, "percent_of_modes": [1, 8, 16, 12, 11, 10, 8, 5, 6, 5, 4, 8, 0, 0, 2, 1, 2], "percent_imaginary": 0.1}, "mean_frequency_cm-1": null, "zero_point_energy_meV_per_atom": null, "vibrational_entropy_J_per_K_mol_atoms": null, "isochoric_heat_capacity_J_per_K_mol_atoms": null}, "structure": {"cell": {"a": 17.563, "b": 7.934, "c": 5.549, "beta": 108.28}, "sites": [["Sr", "4g", 0, 0.2345, 0], ["Sr", "8j", 0.1598, 0.2417, 0.6571], ["Fe", "2c", 0, 0, 0.5], ["Fe", "2d", 0, 0.5, 0.5], ["Fe", "4i", 0.164, 0, 0.1633], ["Mo", "4i", 0.3325, 0, 0.8351], ["O", "4h", 0, 0.2555, 0.5], ["O", "4i", 0.0777, 0, 0.3046], ["O", "4i", 0.094, 0, 0.8226], ["O", "4i", 0.2424, 0, 0.5354], ["O", "4i", 0.2662, 0, 0.0486], ["O", "4i", 0.4017, 0, 0.6267], ["O", "4i", 0.4257, 0, 0.1281], ["O", "8j", 0.1699, 0.2583, 0.1692]], "relaxed_in": "r²SCAN+U (U = 2.5 eV on Fe and 2.7 eV on Mo)", "starting_structure": "a calculated one from the Materials Project"}, "ground_state": {"method": "r²SCAN+U", "program": "our DFT code", "energy_above_hull_meV_per_atom": 1, "magnetic_order": "antiferromagnetic"}, "notes_on_the_results": {"notes": ["The force constants are from frozen waves at 6 distinct wavevectors, on a superlattice that is at least 11 Å across. One more wave was calculated, where the interpolation was imaginary.", "There are imaginary modes at 2 of the 7 wavevectors that were calculated. The lowest calculated mode is 37i cm⁻¹ at q = (2/3, 0, 1/3). It has 82% of its kinetic energy on O and 17% on Sr. O moves furthest. So the crystal would distort at 0 K, unless zero-point motion prevents it. Heat can make such a structure stable, which harmonic phonons can't show.", "The optical frequencies at Γ are without the shift of the longitudinal modes, which takes none above the highest.", "The sums over the modes don't count as values, since they need every mode to be real. With every imaginary mode taken as a real one of the same size, the sums over the zone give a mean frequency of 312 cm⁻¹, a zero-point energy of 58.0 meV per atom, and at 298 K an entropy of 22.6 and a heat capacity of 20.1 J/(K·mol of atoms). The lowest gap in the spectrum runs from 468 to 476 cm⁻¹.", "The forces are those of its calculated antiferromagnetic order at 0 K.", "The dispersion's lines are in the reciprocal axes of the conventional cell, and run from Γ up to the wave that doubles the primitive cell. A point with * is interpolated, which is least sure for the lowest branches, and can make a real mode imaginary. At ζ = 0 the longitudinal modes have their shift for that direction. Here the interpolation may well make the lowest modes too soft."]}, "run_times": {"this_property": ["Our DFT code, r²SCAN+U single point, 296 runs (spin-polarised): from 49 s (60 atoms, 36 k-points) to 14 min (180 atoms, 18 k-points) on 16 vCPUs (Intel Xeon), summing to 18 h.", "Our DFT code, PBEsol+U single point, 2 runs (60 atoms, spin-polarised): 25 s (12 k-points) and 52 s (60 k-points) on 16 vCPUs (Intel Xeon).", "Our DFT code, PBEsol+U relaxation (60 atoms, 12 k-points, spin-polarised, 6 steps): 22 s on 16 vCPUs (AMD EPYC).", "Our DFT code, PBEsol+U single point with band energies, 2 runs (60 atoms, 60 k-points, spin-polarised): 76 s (bands at 44 k-points) and 79 s (bands at 58 k-points) on 16 vCPUs.", "Our DFT code, PBEsol+U DFPT permittivity and Born charges with their ground state (60 atoms, 32 k-points, further k-points of its own for the field's response, spin-polarised): 11 min on 16 vCPUs (Intel Xeon).", "phonopy, phonon spectrum and thermal properties from given force constants (30 atoms): 20 s on 4 vCPUs (AMD EPYC).", "phonopy, phonon density of states from given force constants (30 atoms): 10 s on 4 vCPUs (AMD EPYC).", "phonopy, phonon dispersion from given force constants (30 atoms): 3 s on 4 vCPUs (AMD EPYC).", "Together these used 294 vCPU-hours."]}}